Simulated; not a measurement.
{"formula": "Cs4HCl2F", "space_group": "P2/m", "property": "orbital make-up of the electronic states", "method": {"name": "r²SCAN+rVV10, with Löwdin's projections of the states", "program": "our DFT code", "known_error": "In our tests on 61 crystals, our DFT code and VASP agreed within 0.05 eV on a centre and 1 point on a share nine times in ten, but another choice of orbitals often changes a share by 10 to 60% of itself, and typically moves a centre by 0.1 eV, or by 0.3 for an early metal's d and 0.7 for a metal's p."}, "notes": ["Our DFT code projects the states on free atoms' orbitals, made orthogonal by Löwdin's method, and our own script averages over energy, so counts and shares are approximate.", "A shell's centre is the mean energy of the middle 80% of its filled states, over all its element's atoms, and its marks are the means around their 10% and 90% points. Its count includes its share of the bonds, so a formally empty shell has one too.", "What a shell has below the lowest energy that is counted, as in the 2s bands of N, O and F, is left out, so its count can be short.", "Energies are from the valence-band top, and states are counted down to −12 eV, or −17 for Cs 5p. A shell may have gaps between its marks, so its centre is a mean and needn't be a level. Weight in a distant band can pull a mark far out, and the centre too.", "The shares of the highest filled and the lowest empty state are means over any states that are degenerate with them. Those within 0.3 eV can differ, since a flatter band nearby can outweigh that state.", "The empty d shell of Cs isn't projected on, so the other atoms' shares take in part of that weight.", "These states are calculated without spin–orbit coupling, which would split Cs 5p.", "The remaining notes are on the crystal's structure and ground state.", "The gap in r²SCAN+rVV10 is typically 20 to 30% too narrow, by our tests."], "caution": "Some of these results are doubtful; see the notes after them.", "structure": {"cell": {"a": 7.907, "b": 4.56, "c": 8.045, "beta": 109.05}, "sites": [["Cs", "2m", 0.2688, 0, 0.7865], ["Cs", "2n", 0.2466, 0.5, 0.2152], ["H", "1a", 0, 0, 0], ["Cl", "1f", 0, 0.5, 0.5], ["Cl", "1g", 0.5, 0, 0.5], ["F", "1e", 0.5, 0.5, 0]], "relaxed_in": "r²SCAN+rVV10", "starting_structure": "a calculated one from the Alexandria database"}, "values": {"filled_shells": {"Cs 5p": {"electrons_per_atom": 6.0, "centre_eV": -7.88, "lower_mark_eV": -8.3, "upper_mark_eV": -7.6}, "H 1s": {"electrons_per_atom": 1.6, "centre_eV": -0.1, "lower_mark_eV": -0.7, "upper_mark_eV": 0.0}, "Cl 3p": {"electrons_per_atom": 5.8, "centre_eV": -2.3, "lower_mark_eV": -2.6, "upper_mark_eV": -2.1}, "F 2p": {"electrons_per_atom": 5.9, "centre_eV": -2.85, "lower_mark_eV": -3.0, "upper_mark_eV": -2.6}}, "shares_within_0.3_eV_of_the_valence_band_top_percent": {"H 1s": 78, "Cl 3p": 2, "the rest": 20}, "shares_within_0.3_eV_of_the_conduction_band_bottom_percent": {"the rest": 99}, "shares_of_the_highest_filled_state_percent": {"H 1s": 84, "Cl 3p": 3, "the rest": 13}, "shares_of_the_lowest_empty_state_percent": {"F 2p": 1, "the rest": 99}}, "ground_state": {"method": "r²SCAN+rVV10", "program": "our DFT code", "energy_above_hull_meV_per_atom": 39, "magnetic_order": "none"}, "notes_on_the_results": {"notes": ["The highest energy at which Cs 5p holds most of the states is −7.53 eV, and the next band begins 4.50 eV above that.", "The rest of the states lies in shells that aren't named, such as most elements' outer s, or in no orbital, as between the atoms. At the conduction-band bottom it is so large that the named shells are a poor description. Most metals' empty p shells aren't projected on, so their neighbours' counts and shares take in part of that weight."]}, "run_times": {"this_property": ["Our DFT code, r²SCAN+rVV10 single point with density of states (8 atoms, 96 k-points, 768-point k-mesh for the density of states): 10 s on 16 vCPUs (AMD EPYC)."]}}